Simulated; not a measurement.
{"formula": "FeSc4Cl5", "space_group": "P4_2/nnm", "property": "Bader charges", "method": {"name": "r²SCAN, with Bader's analysis of the density", "program": "our DFT code", "known_error": "In our tests on over 100 crystals, our DFT code's and VASP's mean charges of an element differed by 0.01 e in the median, and by about 0.3 e at most, in perchlorates, where our DFT code's match a calculation with all the electrons."}, "notes": ["Sites are numbered by element in the order of the structure's list, and are given only where an element's atoms differ by 0.05 e or more.", "A Bader charge is not an oxidation state: in a salt it's usually smaller, and in an alloy it also counts how the atoms share the space.", "Our own script averages the atoms' charges, and gives any maximum of the density on a bond between two like atoms of a non-metal or metalloid to those atoms.", "The remaining notes are on the crystal's structure and ground state.", "r²SCAN can choose the wrong magnetic order, or give one to a crystal that really has none."], "caution": "The crystal's structure or ground state is in some doubt; see the notes after the results.", "structure": {"origin_choice": 2, "cell": {"a": 10.599, "c": 15.393}, "sites": [["Fe", "8m", 0.1491, 0.8509, 0.1809], ["Sc", "8m", 0.1154, 0.8846, 0.3452], ["Sc", "8m", 0.1366, 0.8634, 0.0222], ["Sc", "16n", 0.0783, 0.1332, 0.8272], ["Cl", "8k", 0.1168, 0.1168, 0], ["Cl", "8m", 0.1073, 0.8927, 0.8388], ["Cl", "8m", 0.126, 0.874, 0.5182], ["Cl", "16n", 0.1284, 0.1462, 0.3365]], "relaxed_in": "r²SCAN", "starting_structure": "a calculated one from the Materials Project"}, "values": {"mean_charges_e": {"Fe": -2.26, "Sc": 1.55, "Cl": -0.79}, "charges_of_unlike_sites_e": {"Sc1": 1.49, "Sc2": 1.59, "Sc3": 1.57, "Cl1": -0.8, "Cl2": -0.76, "Cl3": -0.78, "Cl4": -0.81}, "mean_basin_volumes_Å3": {"Fe": 25.3, "Sc": 11.5, "Cl": 28.7}}, "ground_state": {"method": "r²SCAN", "program": "our DFT code", "energy_above_hull_meV_per_atom": 0, "magnetic_order": "antiferromagnetic", "kind_of_order_is_decided_in_this_method": false}, "notes_on_the_results": {"notes": ["The remaining notes are on the crystal's structure and ground state.", "The magnetic order is undecided, since the lowest states are too close to rank with confidence.", "Without a U, the gap in r²SCAN of a compound with moments on an open d shell can be several times too narrow."]}, "run_times": {"this_property": ["Our DFT code, r²SCAN single point with Bader charges, 2 runs (80 atoms, 36 k-points, spin-polarised): 16 to 22 min each on 16 vCPUs (Intel Xeon)."]}}